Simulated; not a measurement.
{"formula": "La2Ga4Al3", "space_group": "Cmce", "property": "optical response and colour of a metal", "method": {"name": "r²SCAN", "program": "dft", "known_error": "In our tests on 21 metals, its reflectance near 633 nm missed the measured one by 4 percentage points in the median, but by 19 to 28 in copper, TiN and AuAl₂, and in an earlier test by 38 in VN."}, "notes": ["The spectrum is that of independent particles, without local fields or spin–orbit coupling. The free electrons' damping isn't calculated, but taken as 0.1 eV. The transitions between bands are smeared by 0.1 eV, and their lifetimes, which would smooth peaks and dips, are left out.", "A reflectance is a flat surface's at normal incidence, and the colour is that of its mirror reflection in daylight. They and ε are means over polarisations. The film is free-standing and has that mean ε, and the sunlight is AM1.5G. The sphere is far smaller than the wavelength, and a value for a range is a mean over photon energy.", "r²SCAN misplaces the f levels of La, so the transitions from or to them are unreliable.", "The lowest plasmon is taken as the first energy at which ε₁ rises through zero with an ε₂ under 2, or under 5 if that zero is sharp. The strongest peak of energy loss can lie far higher. Over 8 eV ε₁ often grazes zero, so the plasmon can be many eV wide, and another zero could have counted. Its energy hasn't been tested against measurement."], "values": {"unscreened_plasma_energy_of_free_electrons_eV": 3.53, "least_unscreened_plasma_energy_over_polarisations_eV": 2.95, "polarisation_of_plasmon_and_onset": "along a", "lowest_plasmon_eV": 13.62, "interband_onset_eV": null, "reflectance_percent": {"450 nm": 64, "550 nm": 66, "633 nm": 64, "650 nm": 65}, "permittivity_at_633_nm": {"ε1": -7.1, "ε2": 31}, "interband_ε2": {"0.5 eV": 95, "0.75 eV": 58, "1 eV": 46, "1.25 eV": 45, "1.5 eV": 46, "2 eV": 31, "3 eV": 17, "5 eV": 7.5}, "plasmonic_quality_−ε1/ε2_at_633_nm": 0.23, "colour_CIELAB": {"L*": 85, "a*": -1, "b*": 1, "C*": 2}, "sunlight_absorbed_by_an_opaque_piece_percent": 34, "daylight_through_a_10_nm_film_percent": 14, "width_of_hyperbolic_range_eV": 0.0, "absorption_of_a_small_sphere_in_water_um2_per_um3": {"400 to 700 nm": 11, "700 to 1350 nm": 3.2}, "mean_interband_ε2_from_800_to_2500_nm": 54}, "structure": {"cell": {"a": 5.931, "b": 15.744, "c": 8.009}, "sites": [["La", "8f", 0, 0.1137, 0.4125], ["Ga", "8e", 0.25, 0.4464, 0.25], ["Ga", "8f", 0, 0.1825, 0.0338], ["Al", "4a", 0, 0, 0], ["Al", "8e", 0.25, 0.2826, 0.25]], "relaxed_in": "r²SCAN", "starting_structure": "a calculated one from the Alexandria database"}, "ground_state": {"method": "r²SCAN", "program": "dft", "energy_above_hull_meV_per_atom": 88, "magnetic_order": "none"}, "notes_on_the_results": {"notes": ["The free electrons' plasma energy is 3.53 eV (3.9 along a, 2.9 along b and 3.7 along c). The plasmon is given for light polarised along a, where the crystal conducts best. With the transitions between bands, the lowest plasmon lies at 13.62 eV, where that polarisation's ε₁ rises through zero and ε₂, with the free electrons' part, is 0.16.", "For light polarised along a, the ε₂ of the transitions between bands is already over 1 at 0.3 eV, the lowest energy that is looked at, so no onset is given. A clear window, in which it stays under 1 just above the plasmon, is looked for only where the plasmon lies under 5 eV.", "At 633 nm, depending on the polarisation, it reflects 62% along a, 63% along b and 69% along c, a contrast of 7 points.", "The absorption of a small sphere of it in water has no strong, clear peak between 0.5 and 5 eV, but rises to 60 μm² per μm³ by 5 eV. The sphere's plasmon needs ε₁ near −3.5 and a small ε₂.", "From 0.81 eV to 1.58 eV, ε₁ is negative for one polarisation and positive for another. But to count as hyperbolic it has to be larger in size than ε₂ in both, and no such range is 0.05 eV wide. Within that stretch it comes nearest at 0.96 eV, where ε is −12 + 52i along a, 8.6 + 40i along b and 1.2 + 52i along c."]}, "run_times": {"this_property": ["r²SCAN single point with independent-particle optics (18 atoms, 160 k-points, 80-point k-mesh for the optics, 239 bands, k·p interpolation between the k-points): 34 s on 16 vCPUs (AMD EPYC)."]}}